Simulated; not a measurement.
{"formula": "YOF", "space_group": "R-3m", "property": "a dopant's or impurity's charge states, levels and formation energy", "of": {"defect": "V on Y's site"}, "series": ["Guests on Y's site in YOF (R-3m)", "V on Y's site in different crystals"], "results": {"r²SCAN": {"method": {"name": "r²SCAN supercell at one k-point, searched from several starting structures in PBEsol, corrected for its size, and set against HSE06's band edges, with the energies of the states that are stable or nearly so from a larger supercell of 132 atoms", "program": "VASP 6.6.1 for the supercells and the alignment of the band edges, and our DFT code for the host's permittivities, gap in HSE06 and competing phases, with our own scripts for the search, the relaxations and the size correction", "known_error": "As it's run here, against 45 measured levels of 3d metals on a site (19 in Si or Ge), this method was 0.21 eV off on average, or 17% of the gap (101% at worst), and mostly too high, where guessing mid-gap is 24% off. Any that it didn't find in the gap (8) count as at its edge. That missed our pass mark, since it often mistook the change from one guest to another. As it's run here, 30 levels of 3d metals were 0.19 eV from measured ones on average, or 22% of their mean depth, and mostly too high. Any that it didn't find in the gap (1) count as at its edge. The tests of the method as it's run here weren't blind: the calculation, and our rules for which values count, were refined after results on those cases had been seen, though nothing was fitted to them. With earlier builds and no larger supercell, a blind test passed our mark on 28 levels of Ti to Cu, nearly all in tetrahedral semiconductors, whose depths were 0.18 eV from measured ones on average (21% of the mean depth), though both in gaps of over 3.5 eV were 0.8 eV too high. Formation energies were checked only for 8 interstitial 3d metals in Si, and were 0.43 eV (16%) from measured ones on average, and mostly too low.", "formation_energies": "They are VASP's, all lowered by 0.12 eV, which is our DFT code's difference from it on single points at a charge of 0, each with its own elements. That is because VASP's PAW files here are lighter. At a charge of +2 the shifted energy still lies about 0.20 eV above our DFT code's."}, "values": {"host_band_gap_in_HSE06_eV": 6.64, "stable_charges": [2, 1, 0, -1, -2, -3], "transition_levels": [{"charges": "+2/+1", "above_valence_band_eV": 2.47, "below_conduction_band_eV": 4.17}, {"charges": "+1/0", "above_valence_band_eV": 3.18, "below_conduction_band_eV": 3.46}, {"charges": "0/-1", "above_valence_band_eV": 4.86, "below_conduction_band_eV": 1.78}, {"charges": "-1/-2", "above_valence_band_eV": 5.99, "below_conduction_band_eV": 0.65}, {"charges": "-2/-3", "above_valence_band_eV": 6.32, "below_conduction_band_eV": 0.32}], "formation_energy_with_fermi_level_at_valence_band_top_eV": {"+2": -4.39, "+1": -1.92, "0": 1.26, "-1": 6.12, "-2": 12.12, "-3": 18.44, "-4": 25.12}, "formation_energy_with_fermi_level_in_mid_gap_eV": 1.26, "growth_for_these_energies": {"favours_the_defect": "most", "chemical_potentials_from_elements_at_0_K_eV": {"V": -0.57, "Y": -3.81}, "in_equilibrium_with": ["solid V₂O₃ from the Materials Project", "solid Y₃O₂F₅ (structure by analogy)"]}, "unpaired_electrons": {"+2": 0, "+1": 1, "0": 2, "-1": 3, "-2": 4, "-3": 3}}, "bader_charges": {"method": "Bader's partition of r²SCAN's density in our DFT code, on VASP's structures and spins, in units of e. They are usually much smaller than formal charges.", "by_the_cell's_charge": {"+2": {"guest": 2.28, "atom_that_it_replaces": 2.29, "nearest_neighbours": [{"element": "O", "count": 4, "mean_charge": -1.16, "in_the_perfect_crystal": -1.44}]}, "+1": {"guest": 2.12, "atom_that_it_replaces": 2.29, "nearest_neighbours": [{"element": "O", "count": 4, "mean_charge": -1.28, "in_the_perfect_crystal": -1.44}]}, "0": {"guest": 1.91, "atom_that_it_replaces": 2.29, "nearest_neighbours": [{"element": "O", "count": 4, "mean_charge": -1.38, "in_the_perfect_crystal": -1.44}]}, "−1": {"guest": 1.54, "atom_that_it_replaces": 2.29, "nearest_neighbours": [{"element": "O", "count": 4, "mean_charge": -1.43, "in_the_perfect_crystal": -1.44}]}, "−2": {"guest": 1.02, "atom_that_it_replaces": 2.29, "nearest_neighbours": [{"element": "O", "count": 3, "mean_charge": -1.44, "in_the_perfect_crystal": -1.44}, {"element": "F", "count": 1, "mean_charge": -0.85, "in_the_perfect_crystal": -0.85}]}, "−3": {"guest": 0.72, "atom_that_it_replaces": 2.29, "nearest_neighbours": [{"element": "O", "count": 3, "mean_charge": -1.44, "in_the_perfect_crystal": -1.44}, {"element": "F", "count": 1, "mean_charge": -0.85, "in_the_perfect_crystal": -0.85}]}}}, "second_code": {"method": "Our DFT code repeated the stable states in r²SCAN as single points on VASP's structures and spins, with its own PAW files and its own energies of the elements. It then searched each for a lower electronic state, with the spin free and the atoms held. The structures, the band edges, any change in a larger supercell and any hydrogen-like estimate are taken from the first calculation, so those aren't checked.", "levels_above_valence_band": {"(+2/+1)": {"VASP_eV": 2.47, "dft_eV": 2.57, "difference_as_percent_of_the_gap": 1.5}, "(+1/0)": {"VASP_eV": 3.18, "dft_eV": 3.29, "difference_as_percent_of_the_gap": 1.6}, "(0/−1)": {"VASP_eV": 4.86, "dft_eV": 4.92, "difference_as_percent_of_the_gap": 0.8}, "(−1/−2)": {"VASP_eV": 5.99, "dft_eV": 5.97, "difference_as_percent_of_the_gap": -0.3}, "(−2/−3)": {"VASP_eV": 6.32, "dft_eV": 6.29, "difference_as_percent_of_the_gap": -0.5}}, "formation_energy_from_the_elements_in_mid_gap": {"VASP_eV": 4.62, "dft_eV": 4.5, "difference_as_percent": -2.6}, "search_by_charge": {"+2": "It found no state more than 0.05 eV lower.", "+1": "It found no state more than 0.05 eV lower.", "0": "It found no state more than 0.05 eV lower.", "−1": "It found no state more than 0.05 eV lower.", "−2": "It found no state more than 0.05 eV lower.", "−3": "It found no state more than 0.05 eV lower."}}, "g0w0": {"method": "Our DFT code ran G₀W₀ from r²SCAN, without spin–orbit coupling, on the host's own cell, with a k-mesh of 8×8×4, and on the defect's closed shells, with the supercell's 66 sites and one k-point. A closed shell's quasiparticle gives the level with the atoms held, and our own code corrects that for the cell's size, taking its charge as a point. VASP's energy of the relaxation that follows is added where an electron leaves, and subtracted where one arrives. A level that takes several electrons at once is the mean of its steps. These levels weren't converged in the cell's size or checked against measurements, and a d or f level can depend strongly on the functional from which G₀W₀ starts.", "host's_gap_eV": 7.62, "levels": {"(+2/+1)": {"r²SCAN's_level_as_percent_of_HSE06's_gap": 37, "G₀W₀'s_level_above_its_valence_band_eV": 2.65, "as_percent_of_its_gap": 35, "steps": [{"from_charge": 2, "to_charge": 1, "G₀W₀'s_level_with_the_atoms_held_eV": 4.25, "r²SCAN's_relaxation_energy_eV": 1.46, "change_in_a_larger_supercell_eV": -0.15}]}}}}, "HSE06": {"method": {"name": "HSE06 supercell at one k-point, with the atoms relaxed from where r²SCAN left them after a search in PBEsol, and corrected for its size, with r²SCAN's changes of energy in a larger supercell of 132 atoms", "program": "Our DFT code, after the semilocal runs in VASP 6.6.1, with our own scripts for the search, the relaxations and the size correction", "known_error": "As it's run here, against 45 measured levels of 3d metals on a site (19 in Si or Ge), this method was 0.18 eV off on average, or 16% of the gap (101% at worst), where guessing mid-gap is 24% off. Any that it didn't find in the gap (7) count as at its edge. That missed our pass mark, since it often mistook the change from one guest to another. As it's run here, 30 levels of 3d metals were 0.18 eV from measured ones on average, or 21% of their mean depth. Any that it didn't find in the gap (5) count as at its edge. The tests of the method as it's run here weren't blind: the calculation, and our rules for which values count, were refined after results on those cases had been seen, though nothing was fitted to them."}, "values": {"host_band_gap_eV": 6.64, "stable_charges": [2, 1, 0, -1, -2, -3], "transition_levels": [{"charges": "+2/+1", "above_valence_band_eV": 2.26, "below_conduction_band_eV": 4.38}, {"charges": "+1/0", "above_valence_band_eV": 3.07, "below_conduction_band_eV": 3.57}, {"charges": "0/-1", "above_valence_band_eV": 4.83, "below_conduction_band_eV": 1.81}, {"charges": "-1/-2", "above_valence_band_eV": 6.02, "below_conduction_band_eV": 0.62}, {"charges": "-2/-3", "above_valence_band_eV": 6.42, "below_conduction_band_eV": 0.22}], "capture_of_a_carrier": {"charge_before": 1, "captures": "electron", "zero_phonon_line_eV": 3.57, "relaxation_energy_eV": 1.65, "mean_phonon_energy_meV": 80, "huang_rhys_factor": 20.7, "classical_barrier_to_nonradiative_capture_eV": 0.56, "emission_peak_if_radiative_eV": 1.92, "emission_width_at_300_K_eV": 0.89}}}, "DD-RSH-CAM": {"method": {"name": "DD-RSH-CAM supercell at one k-point, with the atoms relaxed from where r²SCAN left them after a search in PBEsol, and corrected for its size, with r²SCAN's changes of energy in a larger supercell of 132 atoms", "program": "Our DFT code, after the semilocal runs in VASP 6.6.1, with our own scripts for the search, the relaxations and the size correction", "known_error": "As it's run here, against 42 measured levels of 3d metals on a site (19 in Si or Ge), this method was 0.23 eV off on average, or 19% of the gap (89% at worst), where guessing mid-gap is 24% off. Any that it didn't find in the gap (7) count as at its edge. That missed our pass mark, since it often mistook the change from one guest to another. It gave no value for 3 more. As it's run here, 27 levels of 3d metals were 0.44 eV from measured ones on average, or 51% of their mean depth. We count that as a miss. Any that it didn't find in the gap (7) count as at its edge. It gave no value for 3 more, which may be the harder ones. The tests of the method as it's run here weren't blind: the calculation, and our rules for which values count, were refined after results on those cases had been seen, though nothing was fitted to them."}, "values": {"host_band_gap_eV": 8.52, "stable_charges": [2, 1, 0, -1, -2, -3, -4], "transition_levels": [{"charges": "+2/+1", "above_valence_band_eV": 2.84, "below_conduction_band_eV": 5.69}, {"charges": "+1/0", "above_valence_band_eV": 3.74, "below_conduction_band_eV": 4.79}, {"charges": "0/-1", "above_valence_band_eV": 5.78, "below_conduction_band_eV": 2.74}, {"charges": "-1/-2", "above_valence_band_eV": 7.52, "below_conduction_band_eV": 1.0}, {"charges": "-2/-3", "above_valence_band_eV": 7.74, "below_conduction_band_eV": 0.79}, {"charges": "-3/-4", "above_valence_band_eV": 8.07, "below_conduction_band_eV": 0.46}], "capture_of_a_carrier": {"charge_before": 1, "captures": "electron", "zero_phonon_line_eV": 4.79, "relaxation_energy_eV": 1.81, "mean_phonon_energy_meV": 84, "huang_rhys_factor": 21.6, "classical_barrier_to_nonradiative_capture_eV": 1.22, "emission_peak_if_radiative_eV": 2.98, "emission_width_at_300_K_eV": 0.95}}}}, "formation_energy_from_the_elements_in_mid_gap": {"about": "The guest comes from its element at 0 K, and any atom that it replaces returns to its own, so no compound limits their chemical potentials. The Fermi level is in the middle of HSE06's gap, and each method has its own lowest charge there. The elements have r²SCAN's structures and magnetic orders in each method, but for weak moments and moves worth under 0.05 eV, and any change that r²SCAN found in a larger supercell is added in each. Unless it's noted otherwise, the r²SCAN and rev-vdW-DF2 values are VASP's, shifted by our DFT code's difference from it on single points in r²SCAN. The HSE06 value comes from the same code and supercells as its levels, with no dispersion forces. The rev-vdW-DF2 value comes from single points in VASP on r²SCAN's structures and spins, at each charge within 0.5 eV of the lowest in r²SCAN. HSE06's and rev-vdW-DF2's formation energies haven't been checked against measurements. The charge in mid-gap is 0 in r²SCAN, 0 in HSE06, +1 in rev-vdW-DF2. HSE06's value rests on elemental V and Y, and a hybrid is poorly suited to a metal with partly filled d bands.", "r²SCAN": {"program": "VASP, shifted towards our DFT code", "charge": 0, "energy_eV": 4.5}, "HSE06": {"program": "our DFT code", "charge": 0, "energy_eV": 3.67, "by_charge_with_fermi_level_at_valence_band_top_eV": {"+2": -1.66, "+1": 0.6, "0": 3.67, "−1": 8.5, "−2": 14.52, "−3": 20.94}}, "rev-vdW-DF2": {"program": "VASP, shifted towards our DFT code", "charge": 1, "energy_eV": 4.89}, "agreement": {"on_the_sign": "they agree", "spread_eV": 1.22, "spread_as_percent_of_the_mean_size": 28}}, "explaining_quantities": {"about": "These are for the first supercell, and the charges that came out stable, except those whose energy is only an estimate. Each functional relaxes from the last one's structure, and stops once it's predicted to gain under 8 meV more (16 in r²SCAN, after its first step), so distances may be a few hundredths of an Å off its own minimum, or still the last one's. One k-point can split bonds that should be equal, by as much as 6% for a soft centre in a narrow gap, and so a splitting of that size doesn't show a real distortion. A guest's move off its site may be false too. Orbitals are Kohn–Sham ones at the supercell's one k-point, which misses the band edges, and count from that functional's own valence-band top with no correction for the cell's charge, so they aren't transition levels. The nearest atoms needn't all be bonded.", "host_band_edges_on_r²SCAN's_structure_with_the_mean_potentials_aligned": {"r²SCAN": {"valence_band_top_eV": 0.0, "conduction_band_bottom_eV": 5.5}, "HSE06": {"valence_band_top_eV": -0.74, "conduction_band_bottom_eV": 5.89}}, "host_static_permittivity_in_r²SCAN_principal_values": [11.8, 12.6, 12.6], "r²SCAN": {"moments_and_shares": "within VASP's atomic spheres", "nearest_atoms_of_the_replaced_atom_Å": {"O": [2.26, 2.26, 2.26, 2.27], "F": [2.42, 2.43, 2.43, 2.43]}, "by_charge": {"+2": {"nearest_atoms_Å": {"O": [1.72, 1.73, 1.73, 1.76], "F": [3.1, 3.13, 3.15, 3.18]}, "guest_off_its_site_Å": 0.7, "largest_move_of_a_host_atom_Å": 0.49, "the_cell's_moment_μB": 0, "highest_filled_orbital": {"eV": -0.03, "percent_on_the_guest": 0}, "lowest_empty_orbital": {"eV": 2.65, "percent_on_the_guest": 78}}, "+1": {"nearest_atoms_Å": {"O": [1.78, 1.8, 1.87, 1.89], "F": [2.96, 2.98, 3.01, 3.01]}, "guest_off_its_site_Å": 0.56, "largest_move_of_a_host_atom_Å": 0.38, "the_cell's_moment_μB": 1, "moment_on_the_guest_μB": 0.96, "highest_filled_orbital": {"eV": 2.0, "percent_on_the_guest": 78}, "lowest_empty_orbital": {"eV": 2.98, "percent_on_the_guest": 82}}, "0": {"nearest_atoms_Å": {"O": [1.96, 1.96, 1.97, 2.04], "F": [2.66, 2.75, 2.77, 2.77]}, "guest_off_its_site_Å": 0.31, "largest_move_of_a_host_atom_Å": 0.25, "the_cell's_moment_μB": 2, "moment_on_the_guest_μB": 1.86, "highest_filled_orbital": {"eV": 2.45, "percent_on_the_guest": 84}, "lowest_empty_orbital": {"eV": 4.36, "percent_on_the_guest": 78}}, "-1": {"nearest_atoms_Å": {"O": [2.1, 2.16, 2.19, 2.19], "F": [2.64, 2.66, 2.72, 2.83]}, "guest_off_its_site_Å": 0.25, "largest_move_of_a_host_atom_Å": 0.26, "the_cell's_moment_μB": 3, "moment_on_the_guest_μB": 2.62, "highest_filled_orbital": {"eV": 3.9, "percent_on_the_guest": 86}, "lowest_empty_orbital": {"eV": 5.3, "percent_on_the_guest": 60}}, "-2": {"nearest_atoms_Å": {"O": [2.07, 2.07, 2.07], "F": [2.13], "Y": [3.0, 3.01, 3.14, 3.14]}, "guest_off_its_site_Å": 0.97, "largest_move_of_a_host_atom_Å": 0.2, "the_cell's_moment_μB": 4, "moment_on_the_guest_μB": 2.91, "highest_filled_orbital": {"eV": 4.19, "percent_on_the_guest": 86}, "lowest_empty_orbital": {"eV": 5.36, "percent_on_the_guest": 20}}, "-3": {"nearest_atoms_Å": {"O": [2.06, 2.06, 2.07], "F": [2.14], "Y": [2.93, 2.93, 3.06, 3.07]}, "guest_off_its_site_Å": 0.99, "largest_move_of_a_host_atom_Å": 0.24, "the_cell's_moment_μB": 3, "moment_on_the_guest_μB": 2.62, "highest_filled_orbital": {"eV": 4.3, "percent_on_the_guest": 24}, "lowest_empty_orbital": {"eV": 5.72, "percent_on_the_guest": 4}}}}, "HSE06": {"moments_and_shares": "Hirshfeld's and Voronoi's, in our DFT code", "nearest_atoms_of_the_replaced_atom_Å": {"O": [2.26, 2.26, 2.26, 2.26], "F": [2.43, 2.43, 2.43, 2.43]}, "by_charge": {"+2": {"nearest_atoms_Å": {"O": [1.69, 1.7, 1.71, 1.73], "F": [3.11, 3.14, 3.17], "Y": [3.2]}, "guest_off_its_site_Å": 0.72, "largest_move_of_a_host_atom_Å": 0.52, "the_cell's_moment_μB": 0, "highest_filled_orbital": {"eV": -0.05, "percent_on_the_guest": 0}, "lowest_empty_orbital": {"eV": 4.32, "percent_on_the_guest": 70}}, "+1": {"nearest_atoms_Å": {"O": [1.76, 1.77, 1.84, 1.87], "F": [2.98, 2.99, 3.02, 3.04]}, "guest_off_its_site_Å": 0.58, "largest_move_of_a_host_atom_Å": 0.4, "the_cell's_moment_μB": 1, "moment_on_the_guest_μB": 0.93, "highest_filled_orbital": {"eV": 1.38, "percent_on_the_guest": 65}, "lowest_empty_orbital": {"eV": 4.71, "percent_on_the_guest": 75}}, "0": {"nearest_atoms_Å": {"O": [1.95, 1.95, 1.96, 2.02], "F": [2.71, 2.78, 2.8, 2.81]}, "guest_off_its_site_Å": 0.34, "largest_move_of_a_host_atom_Å": 0.25, "the_cell's_moment_μB": 2, "moment_on_the_guest_μB": 1.84, "highest_filled_orbital": {"eV": 1.78, "percent_on_the_guest": 74}, "lowest_empty_orbital": {"eV": 5.89, "percent_on_the_guest": 63}}, "-1": {"nearest_atoms_Å": {"O": [2.09, 2.17, 2.19, 2.19], "F": [2.62, 2.66, 2.73, 2.84]}, "guest_off_its_site_Å": 0.26, "largest_move_of_a_host_atom_Å": 0.25, "the_cell's_moment_μB": 3, "moment_on_the_guest_μB": 2.69, "highest_filled_orbital": {"eV": 3.63, "percent_on_the_guest": 79}, "lowest_empty_orbital": {"eV": 6.68, "percent_on_the_guest": 17}}, "-2": {"nearest_atoms_Å": {"O": [2.07, 2.07, 2.07], "F": [2.14], "Y": [3.01, 3.02, 3.15, 3.16]}, "guest_off_its_site_Å": 0.93, "largest_move_of_a_host_atom_Å": 0.21, "the_cell's_moment_μB": 4, "moment_on_the_guest_μB": 3.08, "highest_filled_orbital": {"eV": 4.03, "percent_on_the_guest": 81}, "lowest_empty_orbital": {"eV": 6.56, "percent_on_the_guest": 15}}, "-3": {"nearest_atoms_Å": {"O": [2.07, 2.07, 2.08], "F": [2.14], "Y": [2.93, 2.93, 3.07, 3.08]}, "guest_off_its_site_Å": 0.96, "largest_move_of_a_host_atom_Å": 0.24, "the_cell's_moment_μB": 3, "moment_on_the_guest_μB": 2.72, "highest_filled_orbital": {"eV": 4.88, "percent_on_the_guest": 24}, "lowest_empty_orbital": {"eV": 6.86, "percent_on_the_guest": 3}}}}, "DD-RSH-CAM": {"moments_and_shares": "Hirshfeld's and Voronoi's, in our DFT code", "nearest_atoms_of_the_replaced_atom_Å": {"O": [2.26, 2.26, 2.26, 2.26], "F": [2.43, 2.43, 2.43, 2.43]}, "by_charge": {"+2": {"nearest_atoms_Å": {"O": [1.68, 1.69, 1.69, 1.72], "F": [3.16, 3.2], "Y": [3.18, 3.19]}, "guest_off_its_site_Å": 0.77, "largest_move_of_a_host_atom_Å": 0.53, "the_cell's_moment_μB": 0, "highest_filled_orbital": {"eV": -0.03, "percent_on_the_guest": 0}, "lowest_empty_orbital": {"eV": 6.63, "percent_on_the_guest": 69}}, "+1": {"nearest_atoms_Å": {"O": [1.75, 1.76, 1.83, 1.86], "F": [3.03, 3.05, 3.08, 3.14]}, "guest_off_its_site_Å": 0.62, "largest_move_of_a_host_atom_Å": 0.42, "the_cell's_moment_μB": 1, "moment_on_the_guest_μB": 0.95, "highest_filled_orbital": {"eV": 0.35, "percent_on_the_guest": 44}, "lowest_empty_orbital": {"eV": 7.13, "percent_on_the_guest": 74}}, "0": {"nearest_atoms_Å": {"O": [1.95, 1.95, 1.95, 2.01], "F": [2.73, 2.8, 2.82, 2.83]}, "guest_off_its_site_Å": 0.34, "largest_move_of_a_host_atom_Å": 0.26, "the_cell's_moment_μB": 2, "moment_on_the_guest_μB": 1.86, "highest_filled_orbital": {"eV": 0.62, "percent_on_the_guest": 55}, "lowest_empty_orbital": {"eV": 8.23, "percent_on_the_guest": 44}}, "-1": {"nearest_atoms_Å": {"O": [2.1, 2.19, 2.2, 2.2], "F": [2.62, 2.68, 2.75, 2.83]}, "guest_off_its_site_Å": 0.24, "largest_move_of_a_host_atom_Å": 0.27, "the_cell's_moment_μB": 3, "moment_on_the_guest_μB": 2.74, "highest_filled_orbital": {"eV": 2.84, "percent_on_the_guest": 76}, "lowest_empty_orbital": {"eV": 8.61, "percent_on_the_guest": 2}}, "-2": {"nearest_atoms_Å": {"O": [2.09, 2.09, 2.09], "F": [2.14, 3.14], "Y": [3.05, 3.05, 3.18]}, "guest_off_its_site_Å": 0.88, "largest_move_of_a_host_atom_Å": 0.23, "the_cell's_moment_μB": 4, "moment_on_the_guest_μB": 3.1, "highest_filled_orbital": {"eV": 4.86, "percent_on_the_guest": 47}, "lowest_empty_orbital": {"eV": 8.52, "percent_on_the_guest": 12}}, "-3": {"nearest_atoms_Å": {"O": [2.08, 2.08, 2.09], "F": [2.14], "Y": [2.96, 2.96, 3.1, 3.1]}, "guest_off_its_site_Å": 0.91, "largest_move_of_a_host_atom_Å": 0.26, "the_cell's_moment_μB": 3, "moment_on_the_guest_μB": 2.79, "highest_filled_orbital": {"eV": 5.66, "percent_on_the_guest": 22}, "lowest_empty_orbital": {"eV": 8.77, "percent_on_the_guest": 2}}, "-4": {"nearest_atoms_Å": {"O": [2.08, 2.08, 2.1], "F": [2.15, 3.01], "Y": [2.96, 2.98, 3.09]}, "guest_off_its_site_Å": 0.89, "largest_move_of_a_host_atom_Å": 0.25, "the_cell's_moment_μB": 4, "moment_on_the_guest_μB": 2.79, "highest_filled_orbital": {"eV": 5.76, "percent_on_the_guest": 2}, "lowest_empty_orbital": {"eV": 8.44, "percent_on_the_guest": 0}}}}}, "structure": {"host": {"relaxed_in": "r²SCAN", "relaxed_by": "our DFT code", "cell": {"a": 3.796, "c": 18.899}, "sites": [["Y", "6c", 0, 0, 0.2415], ["O", "6c", 0, 0, 0.1213], ["F", "6c", 0, 0, 0.3695]], "starting_structure": "a measured one from the Crystallography Open Database"}, "defect_in_r²SCAN": {"supercell_vectors_Å": [[7.592, -6.575, 0.0], [-7.592, -2.192, 6.3], [-1.898, -7.671, -6.3]], "the_16_nearest_atoms_from_the_guest_by_charge_Å": {"+2": [["O", 0.01, -1.71, 0.18], ["O", 1.5, 0.83, 0.2], ["O", -1.49, 0.85, 0.24], ["O", -0.02, 0.03, -1.76], ["F", 0.02, 2.47, 1.87], ["F", -2.14, -1.3, 1.87], ["F", 2.17, -1.27, 1.89], ["F", -0.02, 0.02, 3.18], ["Y", 0.0, -2.29, -2.26], ["Y", 1.99, 1.13, -2.28], ["Y", -1.99, 1.13, -2.31], ["Y", -1.82, 3.31, 0.74], ["Y", -3.78, -0.08, 0.74], ["Y", 1.85, 3.31, 0.73], ["F", 1.88, -1.14, -3.18], ["F", -1.92, -1.11, -3.2]], "+1": [["O", 1.53, 0.91, 0.04], ["O", -0.07, -1.8, 0.01], ["O", -0.04, 0.04, -1.87], ["O", -1.64, 0.93, 0.0], ["F", 2.07, -1.22, 1.72], ["F", -0.03, 2.44, 1.71], ["F", -2.14, -1.23, 1.72], ["F", -0.05, 0.03, 3.01], ["Y", -0.04, -2.22, -2.36], ["Y", 1.91, 1.13, -2.38], ["Y", -1.98, 1.12, -2.36], ["Y", -1.87, 3.28, 0.57], ["Y", -3.78, -0.03, 0.57], ["Y", 1.81, 3.32, 0.59], ["Y", 3.78, -0.04, 0.59], ["Y", 1.94, -3.26, 0.6]], "0": [["O", 0.0, -1.95, -0.23], ["O", 1.7, 0.96, -0.22], ["O", -1.7, 0.97, -0.21], ["O", -0.01, 0.01, -2.04], ["F", -0.01, 0.01, 2.66], ["F", 0.0, 2.36, 1.42], ["F", -2.05, -1.2, 1.42], ["F", 2.05, -1.19, 1.43], ["Y", 0.0, -2.18, -2.55], ["Y", -1.9, 1.09, -2.56], ["Y", 1.89, 1.09, -2.56], ["Y", 1.85, 3.26, 0.32], ["Y", -1.86, 3.27, 0.32], ["Y", -3.76, -0.02, 0.32], ["Y", 1.91, -3.24, 0.32], ["Y", -1.91, -3.25, 0.31]], "-1": [["O", 0.01, 0.0, -2.1], ["O", -1.84, 1.1, -0.3], ["O", 0.07, -2.17, -0.31], ["O", 1.9, 1.04, -0.29], ["F", -1.96, -1.15, 1.33], ["F", 0.05, 0.01, 2.66], ["F", 0.03, 2.36, 1.37], ["F", 2.14, -1.22, 1.41], ["Y", -1.86, 1.1, -2.57], ["Y", 0.05, -2.19, -2.57], ["Y", 1.93, 1.08, -2.56], ["Y", -3.73, 0.01, 0.26], ["Y", -1.84, -3.26, 0.24], ["Y", -1.84, 3.27, 0.25], ["Y", 1.9, 3.24, 0.26], ["Y", 1.94, -3.25, 0.25]], "-2": [["O", 0.74, 0.42, -1.88], ["O", -1.28, 1.62, -0.05], ["O", 0.75, -1.92, -0.07], ["F", -1.21, -0.69, 1.62], ["Y", -1.19, 1.5, -2.31], ["Y", 0.7, -1.78, -2.32], ["Y", -1.19, -2.87, 0.47], ["Y", -3.08, 0.41, 0.5], ["F", 0.71, 0.42, 3.07], ["O", 2.78, 1.6, -0.1], ["F", 2.76, -0.76, 1.62], ["F", 0.71, 2.79, 1.64], ["O", -3.13, -1.8, -0.04], ["O", -3.12, 0.43, -1.78], ["O", -1.21, -2.92, -1.81], ["F", -1.22, -0.69, -3.4]], "-3": [["O", -1.23, 1.65, -0.01], ["O", 0.8, -1.9, -0.02], ["O", 0.81, 0.47, -1.85], ["F", -1.19, -0.67, 1.64], ["Y", -1.17, 1.44, -2.26], ["Y", 0.65, -1.73, -2.27], ["Y", -1.18, -2.79, 0.43], ["Y", -3.01, 0.39, 0.46], ["F", 0.73, 0.41, 3.06], ["O", 2.83, 1.63, -0.09], ["F", 2.79, -0.75, 1.63], ["F", 0.74, 2.8, 1.64], ["O", -3.19, -1.83, 0.0], ["O", -3.17, 0.49, -1.81], ["F", -1.2, -0.67, -3.45], ["O", -1.2, -2.99, -1.84]]}}}, "notes": {"on all the methods": ["Charges from +2 to −4 were calculated, in a supercell of 66 atoms whose images lie 10.0 Å apart. There, at one mean-value k-point, away from Γ, VASP relaxed 104 defect structures with PBEsol, and then, with r²SCAN, the best at each charge that the defect held. A relaxation stops, often at its first step in the second functional, once it is predicted to gain under 4 meV more in the first or 8 meV in the second (16 after its first step), and that gain is counted. One that runs out of steps may have up to 50 meV left. The size correction (after Kumagai and Oba) uses a static permittivity of 11.8 to 12.6 by axis. Of the structures in PBEsol, 44 began from random distortions, at charges of +2, +1, 0, −1, −2, −3 and −4. Where PBEsol left other forms near the best there, the lowest few were relaxed in r²SCAN too. Last, seven in PBEsol began from the best structure of a nearby charge. That stage found no clearly lower state that is counted. Since the first supercell's size can decide between close structures, four more of them, at charges of +2 and −1, were relaxed in r²SCAN in a larger one too. No clearly lower state came of that.", "Only the nearest neighbours are listed, so longer bonds may be left out.", "Every value leaves out spin–orbit coupling, which in r²SCAN hardly changes the host's gap.", "The host was relaxed with its symmetry kept. On a coarser k-mesh that both codes took, VASP's gap with the supercell's PAW files differs from our DFT code's in HSE06 by −0.002 eV (+0.0%), and in DD-RSH-CAM by +0.013 eV (+0.2%).", "DD-RSH-CAM's share of exact exchange comes from the electronic permittivity in r²SCAN, and wasn't made self-consistent. Fitted to the screening in the random-phase approximation on r²SCAN's bands, its inverse range is 1.47 Å⁻¹.", "The search can still miss a lower structure. In 91 settled defects of a random sample, twelve further random starting structures at each charge that they held lowered the least energy at some Fermi level by over 0.1 eV in 11, in r²SCAN's first supercell. The median of those falls was 0.4 eV (17% of the gap), and the largest 1.9 eV. Counting unstable charges too, 27 of 424 states fell by over 0.1 eV. This record's values include no such further random structures.", "To scale any error here, 0.1 eV is 1.5% of this crystal's gap in HSE06. The tests and other runs of ours that the methods' notes cite mostly used earlier builds of the programs."], "on r²SCAN": ["Aligned by the mean electrostatic potential, HSE06's valence-band top lies 0.74 eV below r²SCAN's, and its conduction-band bottom 0.39 eV above r²SCAN's, whose gap is 5.50 eV with the supercell's settings. Unless it is said below, a deep level stays put while those edges move, so its depth changes by that edge's shift.", "With r²SCAN, VASP also relaxed the states that are stable or nearly so in a larger supercell, of 132 atoms whose images lie 12.8 Å apart, and corrected them likewise. That changed their energies by +0.24 eV at +2, +0.09 eV at +1, +0.02 eV at 0, +0.02 eV at −1, +0.02 eV at −2, +0.16 eV at −3 and +0.13 eV at −4. The results include those changes, while the structures and the relaxation that follows a capture are the first cell's. Any other charge takes the change of the nearest one that was repeated. Counting from the valence-band top, the first cell alone gave (+2/+1) at 2.62 eV; (+1/0) at 3.25 eV; (0/−1) at 4.86 eV; (−1/−2) at 5.99 eV; (−2/−3) at 6.19 eV. A still larger cell might move (+2/+1) and (−2/−3) by up to as much again, either way.", "At a charge of +2, it has 4 O at 1.72 to 1.76 Å, where Y had 4 O at 2.26 Å and 4 F at 2.43 Å (of which 4 F are now 3.10 to 3.18 Å away), and lies 0.7 Å off the site. At a charge of +1, with one unpaired electron and 90% of the atoms' spin on one V, it has 4 O at 1.78 to 1.89 Å, where Y had 4 O at 2.26 Å and 4 F at 2.43 Å (of which 4 F are now 2.96 to 3.01 Å away), and lies 0.6 Å off the site. At a charge of 0, with two unpaired electrons and 97% of the atoms' spin on one V, it has 4 O at 1.96 to 2.04 Å, where Y had 4 O at 2.26 Å and 4 F at 2.43 Å (of which 4 F are now 2.66 to 2.77 Å away), and lies 0.3 Å off the site. At a charge of −1, with three unpaired electrons and 96% of the atoms' spin on one V, it has 4 O at 2.10 to 2.19 Å, where Y had 4 O at 2.26 Å and 4 F at 2.43 Å (of which 4 F are now 2.64 to 2.83 Å away), and lies 0.3 Å off the site. At a charge of −2, with four unpaired electrons and 86% of the atoms' spin on one V, it has 3 O at 2.07 Å and 1 F at 2.13 Å, where Y had 4 O at 2.26 Å and 4 F at 2.43 Å (of which 1 O is now 3.21 Å away and 3 F are now 3.18 to 3.31 Å away), and lies 1.0 Å off the site.", "Of that relaxation, 0.46 eV is the correction for the cell's size, mostly for the ions' polarisation beyond it. The motion and its forces are only those within the cell. By the forces that set off that motion, the phonons' mean energy is 73 meV, and so the Huang–Rhys factor is 21. That makes the band 0.78 eV wide at half its height in the cold, and 0.83 eV at 300 K. The two states' parabolas cross 0.62 eV up, which is the classical barrier to capture without light. Any error in HSE06's gap passes into these energies. Stiff modes rule the phonons' mean energy, so the Huang–Rhys factor is a lower bound. This isn't the light of a transition within V's own d or f shells, which wasn't calculated. The electron is taken from its band's edge, though by this method it first traps itself in this crystal, by perhaps 0.66 eV, which would lower the zero-phonon line by as much. In our tests of an earlier version of this method in GaN, emission peaks were 0.15 to 0.9 eV too low, or 4 to 26% of its gap.", "Where V has a partly filled d or f shell, its levels are less sure, since r²SCAN misplaces such a shell.", "F₂ and O₂ are taken as no richer than at 1000 K and 1 bar, and all else is at 0 K. With the Fermi level less than 2.20 eV above the valence-band top, or less than 0.58 eV below the conduction-band bottom, its energy is below zero, so it would form until it had pushed the Fermi level back.", "At a charge of −4, where it isn't stable, the last carriers may be the band's own, which only so small a cell holds near the defect. The size correction reaches 2.3 eV in the first supercell, so the energy at a charge of −4 is less sure. The level (−2/−3) lies inside r²SCAN's own conduction band, and would leave the gap if it moved with that edge to HSE06's. By this method, the last electron at a charge of −2 and −3 is bound hardly more deeply, if at all, than one that traps itself in the perfect crystal, which gains perhaps 0.66 eV with its self-interaction avoided. So it may belong or pass to the host, and those charges may not be stable. Its structure at a charge of −3 isn't described here, and may differ by bonds that are broken or made. HSE06 often makes so wide a gap too narrow, by a few tenths of an eV or, in the widest, by over 2 eV, so levels may lie further from one edge or both than is given, and one just inside the true gap may be missed. The edges' error also passes into the formation energies of charged states, and of those with a shallow or localised carrier.", "The chemical potentials rest on energies at 0 K in r²SCAN, by our DFT code, of the elements, the host and any competing phases, each relaxed within its symmetry and searched for lower magnetic states in small cells. Those phases were picked from lists of known and predicted crystals by earlier calculations and learned potentials' estimates, so one may have been missed. Unmeasured cells that seem to be only the host with a little of the guest weren't counted.", "The formation energy depends only on the difference between the two chemical potentials, and other pairs may give the same.", "The potentials depend on a compound of which our lists have no measured structure. If it isn't really so stable, the defect would usually cost less."], "on HSE06": ["Our DFT code then relaxed the perfect cell and eight of the defect's structures in HSE06, on the same lattice. The perfect cell's atoms moved by up to 0.01 Å, which gained 0.02 eV, and the defect's structures were given the same moves beforehand. The valence-band top and the gap of 6.64 eV are HSE06's by our DFT code for the crystal's own cell, whose atoms were relaxed likewise, but on a k-mesh and with its symmetry kept. That hardly changed the gap.", "At each structure's end our DFT code searched for a lower electronic state, with the net spin free. The atoms were held in that search, so it can miss a state that is lower only once they have moved. For the states that count it found none more than 0.03 eV lower.", "With r²SCAN, VASP also relaxed the states that are stable or nearly so in a larger supercell, of 132 atoms whose images lie 12.8 Å apart, and corrected them likewise. That changed their energies by +0.24 eV at +2, +0.09 eV at +1, +0.02 eV at 0, +0.02 eV at −1, +0.02 eV at −2, +0.16 eV at −3 and +0.13 eV at −4. HSE06 wasn't run in that cell, and its energies at those charges are given the same changes. A still larger cell might move a level by up to as much again, either way. Any other charge takes the change of the nearest one that was repeated.", "As the Fermi level rises through the gap, the defect's charge goes from +2 to +1, then 0, then −1, then −2, then −3. (+2/+1) lies 2.26 eV above the valence-band top and 4.38 eV below the conduction-band bottom. (+1/0) lies 3.07 eV above the valence-band top and 3.57 eV below the conduction-band bottom. (0/−1) lies 4.83 eV above the valence-band top and 1.81 eV below the conduction-band bottom. (−1/−2) lies 6.02 eV above the valence-band top and 0.62 eV below the conduction-band bottom. (−2/−3) lies 6.42 eV above the valence-band top and 0.22 eV below the conduction-band bottom.", "Counting from the valence-band top, the study from r²SCAN's energies, in the same gap, has (+2/+1) at 2.47 eV; (+1/0) at 3.18 eV; (0/−1) at 4.86 eV; (−1/−2) at 5.99 eV; (−2/−3) at 6.32 eV.", "At a charge of +2, it has 4 O at 1.69 to 1.73 Å, where Y had 4 O at 2.26 Å and 4 F at 2.43 Å (of which 4 F are now 3.11 to 3.22 Å away), and lies 0.7 Å off the site. At a charge of +1, with one unpaired electron and 89% of the atoms' spin on one V, it has 4 O at 1.76 to 1.87 Å, where Y had 4 O at 2.26 Å and 4 F at 2.43 Å (of which 4 F are now 2.98 to 3.04 Å away), and lies 0.6 Å off the site. At a charge of 0, with two unpaired electrons and 92% of the atoms' spin on one V, it has 4 O at 1.95 to 2.02 Å, where Y had 4 O at 2.26 Å and 4 F at 2.43 Å (of which 4 F are now 2.71 to 2.81 Å away), and lies 0.3 Å off the site. At a charge of −1, with three unpaired electrons and 90% of the atoms' spin on one V, it has 4 O at 2.09 to 2.19 Å and 1 F at 2.62 Å, where Y had 4 O at 2.26 Å and 4 F at 2.43 Å (of which 3 F are now 2.66 to 2.84 Å away), and lies 0.3 Å off the site. At a charge of −2, with four unpaired electrons and 77% of the atoms' spin on one V, it has 3 O at 2.07 Å and 1 F at 2.14 Å, where Y had 4 O at 2.26 Å and 4 F at 2.43 Å (of which 1 O is now 3.20 Å away and 3 F are now 3.17 to 3.29 Å away), and lies 0.9 Å off the site.", "The defect's own relaxation in HSE06 gained 0.05 eV at +2, 0.02 eV at +1, 0.02 eV at 0, 0.01 eV at −1, 0.01 eV at −2, 0.01 eV at −3 and 0.01 eV at −4.", "At a charge of +1 the defect can capture an electron from the conduction-band bottom, which frees 3.57 eV. The atoms then move, by 3.1 amu^½ Å in mass-weighted distance, and give 1.65 eV to phonons, so the emission peaks at 1.92 eV. Of that relaxation, 0.47 eV is the correction for the cell's size, mostly for the ions' polarisation beyond it. The motion and its forces are only those within the cell. By the forces that set off that motion, the phonons' mean energy is 80 meV, and so the Huang–Rhys factor is 21. That makes the band 0.85 eV wide at half its height in the cold, and 0.89 eV at 300 K. The two states' parabolas cross 0.56 eV up, which is the classical barrier to capture without light. Any error in HSE06's gap passes into these energies. Stiff modes rule the phonons' mean energy, so the Huang–Rhys factor is a lower bound. This isn't the light of a transition within V's own d or f shells, which wasn't calculated. This hybrid's light, as it's calculated here, wasn't checked against measurement.", "Where V has a partly filled d or f shell, its levels are less sure, since its starting structures and spins come from semilocal functionals, and a hybrid too can misplace such a shell. That near the conduction-band bottom, and at so high a charge, (−2/−3) may not lie in the gap at all, given the error of the correction for the cell's size.", "In the study in r²SCAN, the last electron at a charge of −2 and −3 is bound hardly more deeply, if at all, than one that traps itself in the perfect crystal, which gains perhaps 0.66 eV with its self-interaction avoided. So it may belong or pass to the host, and those charges may not be stable. HSE06 often makes so wide a gap too narrow, by a few tenths of an eV or, in the widest, by over 2 eV, so levels may lie further from one edge or both than is given, and one just inside the true gap may be missed."], "on DD-RSH-CAM": ["Our DFT code then relaxed the perfect cell and eight of the defect's structures in DD-RSH-CAM, on the same lattice. The perfect cell's atoms moved by up to 0.01 Å, which gained 0.02 eV, and the defect's structures were given the same moves beforehand. The valence-band top and the gap of 8.52 eV are DD-RSH-CAM's by our DFT code for the crystal's own cell, whose atoms were relaxed likewise, but on a k-mesh and with its symmetry kept. That hardly changed the gap. DD-RSH-CAM's share of exact exchange falls from 100% at short range to 31% at long range, which is the inverse of the crystal's electronic permittivity, and is half way between at 0.3 Å.", "At each structure's end our DFT code searched for a lower electronic state, with the net spin free. The atoms were held in that search, so it can miss a state that is lower only once they have moved. For the states that count it found none more than 0.03 eV lower.", "With r²SCAN, VASP also relaxed the states that are stable or nearly so in a larger supercell, of 132 atoms whose images lie 12.8 Å apart, and corrected them likewise. That changed their energies by +0.24 eV at +2, +0.09 eV at +1, +0.02 eV at 0, +0.02 eV at −1, +0.02 eV at −2, +0.16 eV at −3 and +0.13 eV at −4. DD-RSH-CAM wasn't run in that cell, and its energies at those charges are given the same changes. A still larger cell might move a level by up to as much again, either way. Any other charge takes the change of the nearest one that was repeated.", "As the Fermi level rises through the gap, the defect's charge goes from +2 to +1, then 0, then −1, then −2, then −3, then −4. (+2/+1) lies 2.84 eV above the valence-band top and 5.69 eV below the conduction-band bottom. (+1/0) lies 3.74 eV above the valence-band top and 4.79 eV below the conduction-band bottom. (0/−1) lies 5.78 eV above the valence-band top and 2.74 eV below the conduction-band bottom. (−1/−2) lies 7.52 eV above the valence-band top and 1.00 eV below the conduction-band bottom. (−2/−3) lies 7.74 eV above the valence-band top and 0.79 eV below the conduction-band bottom. (−3/−4) lies 8.07 eV above the valence-band top and 0.46 eV below the conduction-band bottom.", "Counting from the valence-band top, the study from r²SCAN's energies, in HSE06's gap of 6.6 eV, has (+2/+1) at 2.47 eV; (+1/0) at 3.18 eV; (0/−1) at 4.86 eV; (−1/−2) at 5.99 eV; (−2/−3) at 6.32 eV.", "At a charge of +2, it has 4 O at 1.68 to 1.72 Å, where Y had 4 O at 2.26 Å and 4 F at 2.43 Å (of which 4 F are now 3.16 to 3.32 Å away), and lies 0.8 Å off the site. At a charge of +1, with one unpaired electron and 89% of the atoms' spin on one V, it has 4 O at 1.75 to 1.86 Å, where Y had 4 O at 2.26 Å and 4 F at 2.43 Å (of which 4 F are now 3.03 to 3.14 Å away), and lies 0.6 Å off the site. At a charge of 0, with two unpaired electrons and 93% of the atoms' spin on one V, it has 4 O at 1.95 to 2.01 Å, where Y had 4 O at 2.26 Å and 4 F at 2.43 Å (of which 4 F are now 2.73 to 2.83 Å away), and lies 0.3 Å off the site. At a charge of −1, with three unpaired electrons and 91% of the atoms' spin on one V, it has 4 O at 2.10 to 2.20 Å and 1 F at 2.62 Å, where Y had 4 O at 2.26 Å and 4 F at 2.43 Å (of which 3 F are now 2.68 to 2.83 Å away). At a charge of −2, with four unpaired electrons and 78% of the atoms' spin on one V, it has 3 O at 2.09 Å and 1 F at 2.14 Å, where Y had 4 O at 2.26 Å and 4 F at 2.43 Å (of which 1 O is now 3.19 Å away and 3 F are now 3.14 to 3.26 Å away), and lies 0.9 Å off the site.", "The defect's own relaxation in DD-RSH-CAM gained 0.20 eV at +2, 0.09 eV at +1, 0.04 eV at 0, 0.02 eV at −1, 0.04 eV at −2, 0.05 eV at −3 and 0.05 eV at −4.", "At a charge of +1 the defect can capture an electron from the conduction-band bottom, which frees 4.79 eV. The atoms then move, by 3.5 amu^½ Å in mass-weighted distance, and give 1.81 eV to phonons, so the emission peaks at 2.98 eV. Of that relaxation, 0.48 eV is the correction for the cell's size, mostly for the ions' polarisation beyond it. The motion and its forces are only those within the cell. By the forces that set off that motion, the phonons' mean energy is 84 meV, and so the Huang–Rhys factor is 22. That makes the band 0.92 eV wide at half its height in the cold, and 0.95 eV at 300 K. The two states' parabolas cross 1.2 eV up, which is the classical barrier to capture without light. Any error in DD-RSH-CAM's gap passes into these energies. Stiff modes rule the phonons' mean energy, so the Huang–Rhys factor is a lower bound. This isn't the light of a transition within V's own d or f shells, which wasn't calculated. This hybrid's light, as it's calculated here, wasn't checked against measurement.", "Where V has a partly filled d or f shell, its levels are less sure, since its starting structures and spins come from semilocal functionals, and a hybrid too can misplace such a shell.", "The charge −2 is stable by only 0.11 eV, which is within this method's error, so it may not be stable at all. In the study in r²SCAN, the last electron at a charge of −2, −3 and −4 is bound hardly more deeply, if at all, than one that traps itself in the perfect crystal, which gains perhaps 0.66 eV with its self-interaction avoided. So it may belong or pass to the host, and those charges may not be stable. In our tests on oxides of Zn, Cd or main-group metals, DD-RSH-CAM's gap was usually wider than the measured one, in nine of them by 0.7 eV on average. So this gap may be too wide, and levels may lie nearer one edge or both than is given."]}, "run_times": ["HSE06 single point, with a search for lower states, in our DFT code, 2 runs (66 atoms): 251 to 328 s each on 8 vCPUs (AMD EPYC).", "HSE06 relaxation, with a search for lower states, in our DFT code, 9 runs (66 atoms): 174 to 2,296 s each on 8 vCPUs (AMD EPYC, Intel Xeon).", "HSE06 band edges of the host in our DFT code (6 atoms): 12 s on 16 vCPUs (AMD EPYC).", "HSE06 relaxation of the host's own cell in our DFT code (6 atoms): 43 s on 8 vCPUs (AMD EPYC).", "HSE06 band edges of the host in our DFT code (6 atoms): 22 s on 8 vCPUs (AMD EPYC).", "DD-RSH-CAM single point, with a search for lower states, in our DFT code, 2 runs (66 atoms): 415 to 608 s each on 8 vCPUs (AMD EPYC).", "DD-RSH-CAM relaxation, with a search for lower states, in our DFT code, 9 runs (66 atoms): 368 to 3,648 s each on 8 vCPUs (AMD EPYC, Intel Xeon).", "DD-RSH-CAM band edges of the host in our DFT code (6 atoms): 27 s on 16 vCPUs (AMD EPYC).", "DD-RSH-CAM relaxation of the host's own cell in our DFT code (6 atoms): 59 s on 8 vCPUs (AMD EPYC).", "DD-RSH-CAM band edges of the host in our DFT code (6 atoms): 104 s on 8 vCPUs (Intel Xeon).", "HSE06 single point of a reference in our DFT code, 2 runs (1 to 2 atoms): 21 to 32 s each on 8 vCPUs (AMD EPYC).", "r²SCAN single point, with a search for lower states, in our DFT code, 7 runs (66 atoms): 31 to 176 s each on 8 vCPUs (AMD EPYC, Intel Xeon).", "r²SCAN single point of a reference in our DFT code, 2 runs (1 to 2 atoms): 6 to 7 s each on 8 vCPUs (AMD EPYC, Intel Xeon).", "G₀W₀ of the host in our DFT code (6 atoms): 42 s on 16 vCPUs (AMD EPYC).", "G₀W₀ of a doped supercell in our DFT code (66 atoms): 126 s on 16 vCPUs (Intel Xeon)."]}